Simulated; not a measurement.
{"title": "Selective deposition: binding and first reactions of Si(nBu)(OH)₃ [butyltrihydroxysilane] on bare TiN(100)", "notation": "A star marks what is bound to the surface. nBu is butyl and OH is hydroxo.", "series": [{"series": "Selective deposition: Si(nBu)(OH)₃ [butyltrihydroxysilane] on each surface", "what_changes": "the surface"}, {"series": "Selective deposition: each inhibitor on bare TiN(100)", "what_changes": "the inhibitor"}], "method": {"slab": "The slab was cut from the bulk crystal, with 4 atomic layers. The lowest 2 are held at the bulk's places. For this record DFT relaxed all but the 52 held atoms of the slab's 104 (Ti₅₂N₅₂), in a periodic cell of 10.77 by 10.77 Å at 90° (1.16 nm²) that is 30 Å high.", "dft": "Plane-wave PAW DFT, with a cutoff of 540 eV (around which the plane waves fade out), a 3×3 mesh of k-points centred on Γ, Gaussian smearing of 0.2 eV and a dipole correction. Each gas is one molecule in a box, at the same cutoff. Structures were converged on r²SCAN+rVV10's own forces, to 0.03 eV/Å unless a doubt says otherwise, by our optimiser, in which a learned potential only chooses the next point. Each energy is then a single point with a search for lower electronic states, magnetic ones included. The values in optB88-vdW, rev-vdW-DF2 and RPBE are such single points on r²SCAN+rVV10's structures, and not those methods' own minima or saddles. RPBE has no dispersion term, so can put a state that dispersion binds, as it does a large adsorbed molecule, far too high.", "search_for_poses": "Poses of the whole molecule were proposed by the learned potential PET-MAD-S 1.6.0 and another learned potential, from 240 starts and by brief heating. DFT relaxed 7 of the lowest. The bound state is the lowest that stayed whole, of those and of the reactions' own starts, and a lower one may exist.", "search_for_reactions": "The sorts of reaction were chosen by rule, from the molecule's groups and the face's sites. Each was searched with the potential PET-MAD (PET-MAD-S 1.6, learned from r²SCAN without spin), with D3(BJ) added, from many docked starts at a few sites of each kind and from the lowest poses, by climbing from half-made bonds and by driving them. DFT followed the likeliest paths of the likeliest sorts, going by their tops and by how firmly their products are held. A product is its own path's, and a lower one may lie at another site. A saddle has a negative curvature in DFT, and was followed down on both sides. No barrier was searched for between the gas, the bound state and a path's own start. A lower path, or another reaction altogether, may exist.", "warnings": "The optimiser's points go through the program's interface for dynamics, which can warn of a trajectory's energy whenever the search jumps to an unrelated structure. A real change of electronic state at a given structure shows against its single point, and is then listed as a doubt.", "states": "All of these are r²SCAN+rVV10's, unless a key names another method. An atom's number is its place in the cell, and a bonded neighbour is any atom within about 1.3 times the sum of the covalent radii, which at a saddle can be a mere contact. Energies count from the surface before the step, with any arriving gas far away. An imaginary wavenumber is from DFT's curvature along a direction that the optimiser's model gave, so its size is a lower limit. Where a molecule has no bound empty level, its LUMO is a state of its box. A d band's centre is taken from 10 eV below the Fermi level to 5 eV above. The dipole is the whole cell's, and is positive where its positive end is on top. Lists of vibrations hold the other atoms still, and so can give a smaller imaginary one. Positions are those of the molecule and the atoms that hold it, with the vacuum along +z."}, "known_errors": ["This method's transition states missed our check against measurements: r²SCAN+rVV10 put 18 of 19, mostly of small molecules on silicon and metals, lower against the gas than experiments do, and was off by 0.38 eV on average (76% of their mean size, or 3.7 decades in a rate at 250 °C), and rev-vdW-DF2 by 0.30 eV (59%). A second check judged r²SCAN+rVV10's mean errors by pass marks that we fixed beforehand. Its measurements are mostly of small molecules, and its desorptions mostly of weakly bound ones, near 200 K. The 55 free-energy barriers to desorption from metals were 22% off, mostly too high, which passes, but is no better than guessing one value for all (rev-vdW-DF2 was 30% off, mostly too low, and misses). Without Au and Ag r²SCAN+rVV10's error is 32%, which would miss. The 31 on bare oxides and graphite were 18% off, which passes (rev-vdW-DF2 was 29% off, and misses). The 20 prefactors of desorption were 1.5 decades off, mostly too high, which only just passes, but is no better than guessing one value for all. The 16 free-energy barriers to a first reaction on metals were 26% off, mostly too low, which misses (rev-vdW-DF2 was 26% off, mostly too low, and misses). The 14 free-energy barriers to a layer's decomposition on metals were 51% off, mostly too high, which misses, and is no better than guessing one value for all (rev-vdW-DF2 was 50% off, and misses). The worst was four times too high, in a perfect layer that left its fragments no free site, and 3 more layers gave no value. The 10 chances that a precursor reacts at a collision were 4.2 decades off, too high in 8, which misses, and is no better than guessing one value for all (rev-vdW-DF2 was 4.0 decades off, too high in 8, and misses). About half of those references are our estimates from the dose that saturates a face, whereas the calculation is for its best site. The 12 chances that H₂ or CH₄ reacts at a collision with a metal were 1.6 decades off, too high in 12, which passes (rev-vdW-DF2 was 1.0 decades off, too high in 10, and passes). The 43 full layers' densities were 27% off, which misses. On metals the outcome was right for 42 of 43 molecules that react on heating, and 18 of 27 that leave whole, which misses. Another 5 of its slowest cases hadn't ended. No rate was checked for a precursor of Mo, Ru or Hf, on a native oxide, or for any precursor on a layer.", "In r²SCAN+rVV10, 39 bound states moved by 0.02 eV on average (1% of the binding), and by 0.2 eV at most. The tops of 34 fastest reactions moved by 0.11 eV (11% of the barrier): four were lower by 0.1 to 0.5 eV, and three were higher, the worst by 0.8 and 1.2 eV. Once a slower reaction's top fell by 0.5 eV, which made it the fastest. Both searches share their potentials and their rules for sites, so they can miss the same path.", "Outside the rates, energies are electronic ones, extrapolated to no smearing, with no zero-point, thermal or entropy terms and no spin–orbit coupling. They hold for this slab and coverage, and the slab's size wasn't varied for this case.", "The face is one ideal slab, without steps, defects or impurities other than any that its description names, and it carries one such molecule in each cell.", "These are calculated steps on ideal slabs, and no forecast of whether or where a film grows, even where the methods agree. A rule that we built on such steps called 22 of 50 published cases of selective deposition rightly (44%), where always saying “no selectivity” gets 25."], "binding": {"value": {"quantity": "adsorption energy, which is negative where it binds. With its sign turned it's the barrier to desorption, if none lies in the way of adsorption", "eV": {"r²SCAN+rVV10": -2.17, "optB88-vdW": -1.92, "rev-vdW-DF2": -1.76, "RPBE": 0.21}, "agreement": "The slab's 3 methods with dispersion agree on the sign, and span 0.41 eV, or 19% of r²SCAN+rVV10's value. RPBE, without dispersion, has the opposite sign to r²SCAN+rVV10."}, "relaxed_poses_above_the_lowest_in_r²SCAN+rVV10_eV": "0.00, 0.03, 0.08, 0.12, 0.54, 0.54, 0.54. These are the relaxations' own energies, before any search for a lower magnetic state.", "held_by": "1 bond between its Si and the face's N and 3 bonds between its O and the face's Ti", "shortest_distances_Å": {"its Si to the face's N": 1.77, "its O to the face's Ti": 2.15}, "its_most_stretched_bond": "Si–O, by 12%", "states": {"the surface alone": {"bonded_neighbours_Å": {"Ti91": "N78 2.00, N104 2.12, N103 2.12, N101 2.12, N100 2.12", "N101": "Ti79 2.12, Ti88 2.12, Ti89 2.12, Ti91 2.12, Ti53 2.16"}, "bader_charges_e": {"Ti91": 1.84, "N101": -1.78}, "work_function_eV": 2.79, "d_band_centres_from_the_fermi_level_eV": {"Ti91": 0.6}, "dipole_e_Å": -0.14}, "the free molecule": {"bonded_neighbours_Å": {"Si105": "O121 1.64, O119 1.64, O123 1.64, C109 1.85", "O121": "H122 0.96, Si105 1.64"}, "bader_charges_e": {"Si105": 3.23, "O121": -1.43}, "homo_lumo_gap_eV": {"r²SCAN+rVV10": 6.62}}, "the bound molecule": {"bonded_neighbours_Å": {"Ti91": "N103 2.02, N78 2.07, N100 2.13, N104 2.14, N101 2.24, O121 2.15", "N101": "Si105 1.77, Ti88 2.20, Ti89 2.23, Ti91 2.24, Ti53 2.24, Ti79 2.27", "Si105": "O123 1.73, O119 1.79, O121 1.84, N101 1.77, C109 1.92", "O121": "H122 0.96, Si105 1.84, Ti91 2.15"}, "bader_charges_e": {"Ti91": 1.91, "N101": -2.07, "Si105": 3.18, "O121": -1.38, "sum over the atoms from the gas": 0.0}, "work_function_eV": 2.72, "dipole_e_Å": -0.12}}, "vibrations": {"method": "r²SCAN+rVV10, harmonic, with imaginary wavenumbers written as negative", "moving_atoms": "C4H12NO3Si", "zero_point_energy_less_the_reactants_eV": 0.11, "wavenumbers_per_cm": [3818, 3779, 3774, 3085, 3075, 3059, 3024, 3010, 2989, 2973, 2970, 2861, 1500, 1486, 1483, 1469, 1451, 1399, 1373, 1337, 1312, 1298, 1220, 1206, 1104, 1067, 1031, 1027, 988, 962, 914, 897, 866, 772, 745, 742, 667, 648, 636, 605, 598, 561, 521, 496, 471, 457, 420, 415, 383, 343, 320, 272, 254, 235, 219, 201, 162, 155, 138, 103, 81, 46, 35]}, "positions_Å": "Ti53 7.04 7.87 10.26; N78 7.45 5.81 10.25; Ti79 9.23 8.30 12.31; Ti88 4.87 7.44 12.24; Ti89 6.60 10.06 12.32; Ti91 7.47 5.69 12.32; N100 5.37 5.37 12.37; N101 7.01 7.87 12.50; N103 7.88 3.71 12.40; N104 9.55 6.20 12.36; Si105 7.07 7.91 14.27; C106 2.14 9.54 16.12; C107 3.08 8.36 15.92; C108 4.50 8.79 15.60; C109 5.41 7.63 15.20; H110 1.11 9.21 16.33; H111 2.47 10.17 16.96; H112 2.11 10.17 15.23; H113 2.71 7.74 15.09; H114 3.07 7.71 16.80; H115 4.47 9.52 14.79; H116 4.94 9.32 16.46; H117 5.66 7.04 16.10; H118 4.82 6.89 14.61; O119 6.90 9.68 14.42; H120 7.75 10.09 14.58; O121 7.42 6.11 14.42; H122 6.70 5.61 14.81; O123 8.75 8.13 14.59; H124 9.17 7.29 14.81"}, "reactions": [{"sort": "scission of its O–H bond at the face's N", "equation": "Si(nBu)(OH)₃ → C₄H₁₁O₃Si* + H*, by O–H scission, with the H going to the face's N", "reacting_bonds": {"where_the_path's_search_began": "with the molecule's H brought to an N atom bonded to five Ti, and its O to a Ti atom bonded to five N", "bonds_to_form": ["H120–N100"], "bonds_to_break": ["O119–H120"], "pairs_that_the_search_drew_together": ["O119–Ti90"]}, "outcome": "One saddle was found on the path.", "values": [{"quantity": "barrier, from the bound molecule to the highest saddle", "eV": {"r²SCAN+rVV10": 0.63, "optB88-vdW": 0.48, "rev-vdW-DF2": 0.51, "RPBE": 0.19}, "agreement": "The slab's 3 methods with dispersion span 0.15 eV, or 24% of r²SCAN+rVV10's value."}, {"quantity": "energy of the highest saddle, from the reactants apart", "eV": {"r²SCAN+rVV10": -1.55, "optB88-vdW": -1.43, "rev-vdW-DF2": -1.26, "RPBE": 0.41}, "agreement": "The slab's 3 methods with dispersion agree on the sign, and span 0.29 eV, or 19% of r²SCAN+rVV10's value. RPBE, without dispersion, has the opposite sign to r²SCAN+rVV10."}, {"quantity": "reaction energy with all the products on the surface, from the reactants apart", "eV": {"r²SCAN+rVV10": -2.06, "optB88-vdW": -1.92, "rev-vdW-DF2": -1.69, "RPBE": -0.05}, "agreement": "The slab's 3 methods with dispersion agree on the sign, and span 0.37 eV, or 18% of r²SCAN+rVV10's value. RPBE, without dispersion, has the same sign as r²SCAN+rVV10."}], "states": [{"state": "the path's start", "is": "a minimum", "energy_eV": -1.61, "lengths_Å": {"H120–N100": 1.77, "O119–H120": 1.01, "O119–Ti90": 2.44}, "bonded_neighbours_Å": {"Ti90": "N77 2.04, N98 2.08, N103 2.12, N99 2.12, N100 2.17, O119 2.44", "N100": "Ti88 2.13, Ti91 2.13, Ti87 2.15, Ti65 2.16, Ti90 2.17", "O119": "H120 1.01, Si105 1.64, Ti90 2.44", "H120": "O119 1.01"}, "bader_charges_e": {"Ti90": 1.87, "N100": -1.79, "O119": -1.5, "H120": 0.6, "sum over the atoms from the gas": -0.11}, "work_function_eV": 2.44, "dipole_e_Å": 0.08, "other_bonds_since_the_reactants": "Ti87–O123 formed"}, {"state": "the saddle", "is": "a saddle", "energy_eV": -1.55, "lengths_Å": {"H120–N100": 1.37, "O119–H120": 1.16, "O119–Ti90": 2.28}, "angles_deg": {"O119–H120–N100": 158}, "imaginary_wavenumber_per_cm": 838, "bonded_neighbours_Å": {"Ti90": "N98 2.04, N77 2.05, N103 2.13, N99 2.13, N100 2.23, H120 2.12, O119 2.28", "N100": "Ti88 2.14, Ti91 2.15, Ti65 2.17, Ti87 2.19, Ti90 2.23", "O119": "H120 1.16, Si105 1.62, Ti90 2.28", "H120": "O119 1.16, Ti90 2.12"}, "bader_charges_e": {"Ti90": 1.89, "N100": -1.79, "O119": -1.52, "H120": 0.56, "sum over the atoms from the gas": -0.19}, "work_function_eV": 2.58, "dipole_e_Å": -0.02, "other_bonds_since_the_reactants": "Ti87–O123 formed"}, {"state": "the path's end", "is": "a minimum", "energy_eV": -2.06, "lengths_Å": {"H120–N100": 1.03, "O119–H120": 2.05, "O119–Ti90": 2.0}, "bonded_neighbours_Å": {"Ti90": "N98 1.99, N103 2.13, N99 2.14, N77 2.15, N100 2.31, O119 2.00", "N100": "H120 1.03, Ti88 2.17, Ti91 2.21, Ti65 2.23, Ti87 2.25, Ti90 2.31", "O119": "Si105 1.59, Ti90 2.00", "H120": "N100 1.03"}, "bader_charges_e": {"Ti90": 1.99, "N100": -1.7, "O119": -1.55, "H120": 0.4, "sum over the atoms from the gas": -0.38}, "work_function_eV": 2.73, "dipole_e_Å": -0.12, "other_bonds_since_the_reactants": "Ti87–O123 formed"}], "vibrations_at_its_top": {"method": "r²SCAN+rVV10, harmonic, with imaginary wavenumbers written as negative", "moving_atoms": "C4H12NO3Si", "zero_point_energy_less_the_reactants_eV": -0.08, "wavenumbers_per_cm": [3867, 3800, 3090, 3056, 3043, 3032, 3003, 2991, 2974, 2968, 2910, 1502, 1477, 1470, 1453, 1451, 1425, 1386, 1369, 1320, 1308, 1283, 1208, 1205, 1197, 1094, 1062, 1027, 1016, 988, 912, 894, 887, 866, 833, 805, 732, 721, 681, 664, 466, 458, 438, 422, 400, 385, 323, 288, 282, 263, 248, 228, 194, 176, 164, 160, 129, 116, 82, 70, 53, 38, -839]}, "positions_Å": {"the saddle": "Ti65 5.37 5.37 10.26; N77 5.80 3.31 10.25; Ti87 3.26 4.98 12.31; Ti88 4.97 7.50 12.24; Ti90 5.82 3.24 12.30; Ti91 7.51 5.81 12.23; N98 6.22 1.23 12.41; N99 3.72 2.88 12.35; N100 5.40 5.42 12.43; N103 7.88 3.73 12.36; Si105 4.34 3.83 15.38; C106 0.29 0.26 15.63; C107 1.79 0.45 15.77; C108 2.22 1.90 15.64; C109 3.74 2.09 15.63; H110 0.02 -0.80 15.60; H111 -0.25 0.73 16.45; H112 -0.07 0.73 14.71; H113 2.31 -0.13 14.99; H114 2.14 0.05 16.73; H115 1.79 2.31 14.70; H116 1.77 2.50 16.44; H117 4.15 1.73 16.58; H118 4.19 1.45 14.86; O119 5.66 3.98 14.45; H120 5.55 4.83 13.67; O121 4.52 4.43 16.89; H122 4.86 5.33 16.97; O123 3.23 4.80 14.56; H124 2.31 4.79 14.85", "the path's end": "Ti65 5.38 5.37 10.23; N77 5.80 3.31 10.29; Ti87 3.21 4.95 12.32; Ti88 4.96 7.56 12.23; Ti90 5.83 3.18 12.43; Ti91 7.56 5.82 12.22; N98 6.22 1.23 12.39; N99 3.72 2.88 12.33; N100 5.39 5.45 12.45; N103 7.88 3.73 12.36; Si105 4.39 3.53 15.29; C106 -0.15 0.54 15.76; C107 1.37 0.55 15.82; C108 1.97 1.94 15.61; C109 3.50 1.92 15.56; H110 -0.56 -0.46 15.87; H111 -0.58 1.16 16.56; H112 -0.51 0.96 14.81; H113 1.77 -0.11 15.04; H114 1.72 0.16 16.78; H115 1.56 2.37 14.68; H116 1.63 2.61 16.40; H117 3.88 1.50 16.50; H118 3.83 1.20 14.79; O119 5.70 3.46 14.40; H120 5.45 5.26 13.46; O121 4.62 4.11 16.82; H122 5.26 4.82 16.91; O123 3.39 4.69 14.54; H124 2.71 5.09 15.08"}}, {"sort": "scission of its Si–OH bond", "equation": "Si(nBu)(OH)₃ → Si(nBu)(OH)₂* + OH*", "reacting_bonds": {"where_the_path's_search_began": "with the molecule's Si brought to a Ti atom bonded to five N, and its O to a Ti atom bonded to five N", "bonds_to_break": ["Si105–O121"], "pairs_that_the_search_drew_together": ["Si105–Ti83", "O121–Ti79"]}, "outcome": "One saddle was found on the path.", "values": [{"quantity": "barrier, from the bound molecule to the highest saddle", "eV": {"r²SCAN+rVV10": 0.73, "optB88-vdW": 0.68, "rev-vdW-DF2": 0.67, "RPBE": 0.67}, "agreement": "The slab's 3 methods with dispersion span 0.06 eV, or 8% of r²SCAN+rVV10's value."}, {"quantity": "energy of the highest saddle, from the reactants apart", "eV": {"r²SCAN+rVV10": -1.45, "optB88-vdW": -1.24, "rev-vdW-DF2": -1.09, "RPBE": 0.89}, "agreement": "The slab's 3 methods with dispersion agree on the sign, and span 0.36 eV, or 25% of r²SCAN+rVV10's value. RPBE, without dispersion, has the opposite sign to r²SCAN+rVV10."}, {"quantity": "reaction energy with all the products on the surface, from the reactants apart", "eV": {"r²SCAN+rVV10": -1.64, "optB88-vdW": -1.44, "rev-vdW-DF2": -1.29, "RPBE": 0.63}, "agreement": "The slab's 3 methods with dispersion agree on the sign, and span 0.35 eV, or 21% of r²SCAN+rVV10's value. RPBE, without dispersion, has the opposite sign to r²SCAN+rVV10."}], "states": [{"state": "the saddle", "is": "a saddle", "energy_eV": -1.45, "lengths_Å": {"Si105–O121": 2.31, "Si105–Ti83": 2.96, "O121–Ti79": 2.05}, "imaginary_wavenumber_per_cm": 223, "bonded_neighbours_Å": {"Ti79": "N101 2.00, N66 2.11, N102 2.13, N104 2.14, N92 2.29, O121 2.05", "Ti83": "N95 2.02, N70 2.05, N104 2.13, N96 2.13, N92 2.23, O119 2.42", "Si105": "O123 1.69, O119 1.70, N92 1.74, C109 1.91", "O121": "H122 0.96, Ti79 2.05"}, "bader_charges_e": {"Ti79": 1.95, "Ti83": 1.87, "Si105": 3.15, "O121": -1.3, "sum over the atoms from the gas": 0.0}, "work_function_eV": 2.78, "dipole_e_Å": -0.15, "other_bonds_since_the_reactants": "Ti80–O123, Ti83–O119, Ti84–H117 and N92–Si105 formed"}, {"state": "the path's end", "is": "a minimum", "energy_eV": -1.64, "lengths_Å": {"Si105–O121": 2.77, "Si105–Ti83": 2.97, "O121–Ti79": 2.04}, "bonded_neighbours_Å": {"Ti79": "N101 2.00, N102 2.13, N104 2.14, N66 2.14, N92 2.32, O121 2.04", "Ti83": "N95 2.02, N70 2.05, N104 2.10, N96 2.16, N92 2.23", "Si105": "O123 1.66, O119 1.66, N92 1.74, C109 1.89, Ti84 2.73", "O121": "H122 0.96, Ti79 2.04"}, "bader_charges_e": {"Ti79": 1.95, "Ti83": 1.86, "Si105": 3.15, "O121": -1.27, "sum over the atoms from the gas": -0.01}, "work_function_eV": 2.95, "dipole_e_Å": -0.26, "other_bonds_since_the_reactants": "Ti84–Si105 and N92–Si105 formed"}]}], "other_sorts_that_were_searched": [{"sort": "scission of its O–H bond on the face's metal atoms", "equation": "Si(nBu)(OH)₃ → C₄H₁₁O₃Si* + H*, by O–H scission, on the face's metal atoms", "outcome": "The potential found no path."}, {"sort": "scission of one of its C–H bonds on the face's metal atoms", "equation": "Si(nBu)(OH)₃ → C₄H₁₁O₃Si* + H*, by C–H scission, on the face's metal atoms", "outcome": "The potential ranked it behind those above, so DFT didn't follow it."}, {"sort": "scission of one of its C–H bonds at the face's N", "equation": "Si(nBu)(OH)₃ → C₄H₁₁O₃Si* + H*, by C–H scission, with the H going to the face's N", "outcome": "The potential ranked it behind those above, so DFT didn't follow it."}], "rates": {"about": "Rates are by transition-state theory, from each named method's energies on r²SCAN+rVV10's structures, with a value for each temperature. The spread is the range of the methods' logarithms. rev-vdW-DF2 and optB88-vdW are close kin, so their agreement shows little. Gases are ideal, with their translation, rigid rotation, symmetry number and spin. Calculated vibrations are r²SCAN+rVV10's harmonic ones, of the whole molecule and of the surface's light atoms that it engages. A small imaginary one counts as real, and any under 50 cm⁻¹ is raised to that. Estimated vibrations come from a rule of ours, which turns a gas's rigid motions into soft vibrations and is fitted to calculated ones, so their prefactors are only typical ones. On 919 calculated states, most of them outside that fit, it misses the free energy's thermal part by 12% on average (about 13-fold in a rate at 280 °C), and by far more with bulky ligands, so it's shifted to match a like calculated state where there is one. Every site is taken to cover 0.2 nm², to match the calculated one, to ignore its neighbours and to trap each molecule that strikes it while it's empty. Desorption follows from that by detailed balance. “At once” marks a constant over kT/h, about 10¹³ s⁻¹, where this theory fails and no spread is given. A reaction's rate is how fast an unreacted site is converted for good, if that were its only reaction. A product can fall back until its by-product leaves, or until a further step uses it up, which is assumed to take a second. Only the time that a site spends unreacted is counted, so a rate can exceed that step's. The rate includes the wait for a molecule, so it can't exceed the collisions, and methods that all reach that limit may still differ on the barrier. Tunnelling, other conformers and a weakly bound molecule's free gliding are left out, so the spread isn't the whole error. These are single steps on an ideal face, and not rates of growth.", "celsius": [150, 250, 350, 450], "gas_pressure_Pa": 10, "log10_collisions_with_a_site_per_second": [4.3, 4.3, 4.3, 4.2], "the_whole_molecule": {"vibrations": "calculated", "entropy_of_adsorption_J_per_mol_K_at_250_C_and_1_bar": -257, "desorption": {"log10_prefactor_per_second_at_250_C": 21.5, "arrhenius_activation_energy_eV_at_250_C": {"r²SCAN+rVV10": 2.07, "rev-vdW-DF2": 1.66, "optB88-vdW": 1.81}, "log10_rate_constant_per_second": {"r²SCAN+rVV10": [-3.1, 1.6, 4.8, 7.1], "rev-vdW-DF2": [1.7, 5.5, 8.1, 9.9], "optB88-vdW": [-0.1, 4.1, 6.9, 8.8], "spread": [4.8, 3.9, 3.3, 2.8]}}, "log10_share_of_sites_taken_if_it_did_not_react": {"r²SCAN+rVV10": [0.0, 0.0, -0.6, -2.8], "rev-vdW-DF2": [0.0, -1.3, -3.8, -5.7], "optB88-vdW": [0.0, -0.2, -2.6, -4.6], "spread": [0.0, 1.3, 3.2, 2.9]}}, "reactions": [{"equation": "Si(nBu)(OH)₃ → C₄H₁₁O₃Si* + H*, by O–H scission, with the H going to the face's N", "note": "By r²SCAN+rVV10 at 150 °C its product mostly falls back, so its rate rests on the assumed further step, and would be higher if that is quicker.", "vibrations": "calculated", "over_its_transition_state_from_the_bound_molecule": {"log10_prefactor_per_second_at_250_C": 14.3, "arrhenius_activation_energy_eV_at_250_C": {"r²SCAN+rVV10": 0.48, "rev-vdW-DF2": 0.37, "optB88-vdW": 0.34}, "log10_rate_constant_per_second": {"r²SCAN+rVV10": [8.5, 9.6, 10.4, 10.9], "rev-vdW-DF2": [9.9, 10.8, 11.3, 11.8], "optB88-vdW": [10.2, 11.0, 11.5, 11.9], "spread": [1.7, 1.4, 1.1, 1.0]}}, "log10_reverse_rate_constant_per_second": {"r²SCAN+rVV10": [7.6, 8.5, 9.2, 9.6], "rev-vdW-DF2": [8.5, 9.3, 9.8, 10.2], "optB88-vdW": [7.8, 8.7, 9.3, 9.8], "spread": [0.9, 0.8, 0.6, 0.6]}}, {"equation": "Si(nBu)(OH)₃ → Si(nBu)(OH)₂* + OH*", "note": "By r²SCAN+rVV10 at 150 °C its product mostly falls back, so its rate rests on the assumed further step, and would be higher if that is quicker.", "vibrations": "calculated and estimated", "over_its_transition_state_from_the_bound_molecule": {"log10_prefactor_per_second_at_250_C": 13.3, "log10_rate_constant_per_second": {"r²SCAN+rVV10": [4.9, 6.5, 7.6, 8.4], "rev-vdW-DF2": [5.6, 7.1, 8.1, 8.8], "optB88-vdW": [5.5, 7.0, 8.0, 8.8], "spread": [0.7, 0.6, 0.5, 0.4]}}}]}, "run_times": ["placing of the adsorbate's starts, by geometry alone: 6 s on 4 vCPUs (Intel Xeon).", "relaxations with a learned potential, and not DFT, 2 runs (124 atoms): 1 to 45 s each on one shared H100.", "anneals by molecular dynamics, and relaxations with a learned potential, and not DFT, 3 runs (124 atoms): 23 to 62 s each on one shared H100.", "search for poses with the learned potential PET-MAD-S 1.6.0 and D3 (124 atoms): 1,149 s on 16 vCPUs (AMD EPYC).", "r²SCAN+rVV10 relaxation, with the learned potential PET-MAD choosing the steps, 10 runs (104 to 124 atoms): 161 to 612 s each on 16 vCPUs (AMD EPYC, Intel Xeon).", "r²SCAN+rVV10 single point, with a search for lower electronic states, 10 runs (104 to 124 atoms): 810 to 1,736 s each on 16 vCPUs (AMD EPYC, Intel Xeon).", "r²SCAN+rVV10 relaxation of a molecule in the DFT code, with the learned potential PET-MAD choosing the steps (20 atoms): 67 s on 8 vCPUs (AMD EPYC).", "r²SCAN+rVV10 single point of a molecule in the DFT code, with a search for lower electronic states (20 atoms): 62 s on 8 vCPUs (AMD EPYC).", "search for the step's paths with the learned potential PET-MAD and D3(BJ), 5 runs (124 atoms): 1,931 to 3,956 s each on 32 vCPUs (AMD EPYC).", "r²SCAN+rVV10 search for saddles and their ends in the DFT code, with the learned potential PET-MAD choosing the steps, 2 runs (124 atoms): 2,229 to 2,374 s each on 32 vCPUs (AMD EPYC).", "rev-vdW-DF2 single point of a molecule in the DFT code, with a search for lower electronic states (20 atoms): 23 s on 8 vCPUs (AMD EPYC).", "optB88-vdW single point of a molecule in the DFT code, with a search for lower electronic states (20 atoms): 107 s on 8 vCPUs (Intel Xeon).", "RPBE single point of a molecule in the DFT code, with a search for lower electronic states (20 atoms): 63 s on 8 vCPUs (Intel Xeon).", "rev-vdW-DF2 single point, with a search for lower electronic states, 2 runs (104 to 124 atoms): 591 to 628 s each on 16 vCPUs (AMD EPYC, Intel Xeon).", "optB88-vdW single point, with a search for lower electronic states, 2 runs (104 to 124 atoms): 589 to 1,296 s each on 16 vCPUs (AMD EPYC, Intel Xeon).", "RPBE single point, with a search for lower electronic states, 2 runs (104 to 124 atoms): 568 to 1,720 s each on 16 vCPUs (AMD EPYC, Intel Xeon).", "rev-vdW-DF2 single points on 3 structures in the DFT code, with a search for lower electronic states, 2 runs (124 atoms): 1,379 to 3,599 s each on 16 vCPUs (AMD EPYC, Intel Xeon).", "optB88-vdW single points on 3 structures in the DFT code, with a search for lower electronic states, 2 runs (124 atoms): 1,636 to 2,485 s each on 16 vCPUs (AMD EPYC).", "RPBE single points on 3 structures in the DFT code, with a search for lower electronic states, 2 runs (124 atoms): 1,302 to 1,962 s each on 16 vCPUs (AMD EPYC, Intel Xeon).", "r²SCAN+rVV10 force constants by finite differences in the DFT code, 23 runs (104 to 124 atoms): 566 to 6,971 s each on 16 vCPUs (AMD EPYC, Intel Xeon).", "r²SCAN+rVV10 force constants by finite differences in the DFT code (20 atoms): 806 s on 8 vCPUs (AMD EPYC)."]}